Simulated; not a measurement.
{"formula": "Ba2ZnS3", "space_group": "Pnma", "property": "lattice thermal conductivity", "of": {"temperature_K": 600}, "method": {"name": "the phonons' Boltzmann equation with three-phonon, four-phonon and isotope scattering, and wave-like tunnelling between branches, on forces from r²SCAN+rVV10", "program": "The DFT code, phono3py 4.13 and FourPhonon 1.3, with our own scripts for the force constants", "known_error": "In our test of r²SCAN near 300 K on 7 crystals with such strongly damped phonons, it was typically a factor of 1.4 from the measured value, and mostly too low."}, "notes": ["The crystal is taken as perfectly ordered, and any mixing of its elements on one kind of site, as in a solid solution, would usually lower the conductivity, and greatly if their masses differ widely.", "The conductivity is a mean over directions, for the perfect lattice as it is at 0 K, whether or not that survives to this temperature.", "The force constants were fitted to the forces in 58 randomly displaced supercells, with Born charges found by perturbation theory with r²SCAN.", "The strongest bonds set the cubic forces' share, which says little of a loosely held atom.", "The carriers' medians are weighted by the heat that each mode carries, and that of the free path needn't be the product of the other two. These medians follow whichever modes still carry the heat, so more scattering can raise them.", "Branches are counted from the lowest at each wavevector.", "The phonons' mesh has 273 wavevectors, and a listed mode's share of the heat is that of all its equivalent wavevectors together. The modes nearest Γ also stand for the longer waves that the mesh misses, so their shares, and those of the lowest frequencies, depend on the mesh.", "Tunnelling between branches is in the conductivity, and is left out of the shares of the heat and of the medians.", "The grains' walls are taken to scatter every phonon. The values by axis within one grain have the bulk crystal's tunnelling.", "An element's sites are numbered in the order in which the structure lists them.", "Wavevectors q are in the reciprocal axes of the conventional cell.", "The remaining notes are on the crystal's structure and ground state.", "The gap in r²SCAN+rVV10 is typically 20 to 30% too narrow, by our tests."], "caution": "Some of these results are doubtful; see the notes after them.", "values": {"conductivity_W_per_m_K": 1.1, "conductivity_by_axis_W_per_m_K": {"a": 0.9, "b": 1.3, "c": 0.94}, "isotopically_pure_conductivity_W_per_m_K": 1.1, "conductivity_in_100_nm_grains_W_per_m_K": 0.89, "conductivity_by_axis_within_one_100_nm_grain_W_per_m_K": {"a": 0.76, "b": 1.2, "c": 0.75}, "frequency_below_which_heat_is_carried_in_100_nm_grains_cm-1": {"50%": 43, "90%": 101}, "percent_of_heat_by_the_lowest_three_branches_in_100_nm_grains": 51, "lattice_thermal_diffusivity_mm2_per_s": 0.68, "isochoric_heat_capacity_MJ_per_m3_K": 1.55, "heat_carriers": {"median_free_path_nm": 16, "median_speed_km_per_s": 2.2, "median_lifetime_ps": 6.2, "percent_of_heat_capacity_that_carries_half_the_heat": 0.73}, "frequency_below_which_heat_is_carried_cm-1": {"50%": 37, "90%": 91}, "percent_of_heat_by_frequency_cm-1": {"0 to 20": 12, "20 to 40": 42, "40 to 60": 22, "60 to 80": 11, "80 to 100": 5, "100 to 120": 3, "120 to 140": 2, "over 140": 3}, "percent_of_heat_by_branch": {"1": 22, "2": 18, "3": 15, "4": 5, "5": 13, "6": 2, "7 to 72": 24}, "modes_that_carry_the_most_heat": [{"branch": 5, "at": "q = (1/7, 0, 1/3)", "equivalent_wavevectors": 4, "frequency_cm-1": 37, "speed_km_per_s": 4.1, "lifetime_ps": 13, "percent_of_heat": 3.9}, {"branch": 3, "at": "q = (0, 0, 1/3)", "equivalent_wavevectors": 2, "frequency_cm-1": 29, "speed_km_per_s": 4.2, "lifetime_ps": 15, "percent_of_heat": 3.3}, {"branch": 5, "at": "q = (1/7, 1/13, 1/3)", "equivalent_wavevectors": 8, "frequency_cm-1": 45, "speed_km_per_s": 3.9, "lifetime_ps": 6.2, "percent_of_heat": 3.0}, {"branch": 5, "at": "q = (0, 1/13, 1/3)", "equivalent_wavevectors": 4, "frequency_cm-1": 38, "speed_km_per_s": 4.1, "lifetime_ps": 8.7, "percent_of_heat": 2.8}, {"branch": 3, "at": "q = (0, 1/13, 0)", "equivalent_wavevectors": 2, "frequency_cm-1": 26, "speed_km_per_s": 4.2, "lifetime_ps": 15, "percent_of_heat": 2.7}, {"branch": 2, "at": "q = (0, 0, 1/3)", "equivalent_wavevectors": 2, "frequency_cm-1": 16, "speed_km_per_s": 2.5, "lifetime_ps": 31, "percent_of_heat": 2.3}, {"branch": 3, "at": "q = (1/7, 1/13, 0)", "equivalent_wavevectors": 4, "frequency_cm-1": 36, "speed_km_per_s": 4.1, "lifetime_ps": 7.4, "percent_of_heat": 2.1}, {"branch": 3, "at": "q = (1/7, 0, 0)", "equivalent_wavevectors": 2, "frequency_cm-1": 21, "speed_km_per_s": 3.8, "lifetime_ps": 16, "percent_of_heat": 2.1}], "heat_capacity_weighted_anharmonic_linewidth_percent_of_frequency": 4.9, "cubic_forces_at_classical_thermal_displacements_percent_of_harmonic": 28, "four_phonon_percent_of_heat_carrying_phonons_scattering": 9, "tunnelling_percent_of_conductivity": 19}, "structure": {"cell": {"a": 8.78, "b": 4.242, "c": 16.987}, "sites": [["Ba", "4c", 0.0808, 0.25, 0.2124], ["Ba", "4c", 0.2481, 0.25, 0.9553], ["Zn", "4c", 0.1358, 0.25, 0.6348], ["S", "4c", 0.1813, 0.25, 0.771], ["S", "4c", 0.3714, 0.25, 0.5714], ["S", "4c", 0.491, 0.25, 0.102]], "relaxed_in": "r²SCAN+rVV10", "starting_structure": "a calculated one from the Materials Project"}, "ground_state": {"method": "r²SCAN+rVV10", "program": "dft", "energy_above_hull_meV_per_atom": 0, "magnetic_order": "none"}, "notes_on_the_results": {"notes": ["The conductivity would be 9% higher without four-phonon scattering, and 1% lower in the relaxation-time approximation.", "Our own correction for the longest sound waves, which phono3py's mesh samples poorly, gives 12% of the conductivity.", "Tunnelling isn't calculated again for the mean values without four-phonon scattering, with one isotope of each element and in grains, but is held at 0.20 W/(m K).", "By the fitted force constants, the lowest optical mode at Γ is 41 cm⁻¹, moving the atoms mostly along a, with 73% of its kinetic energy on Ba (63% on Ba1 and 11% on Ba2) and 17% on S (12% on S1); and the lowest mode of the waves that double the cell, at q = (0, 0, 1/2), is 24 cm⁻¹, moving the atoms mostly along b, with 64% of its kinetic energy on Ba (33% on Ba2 and 31% on Ba1), 21% on S and 15% on Zn. Under 40 cm⁻¹ the fit can be off by tens of cm⁻¹, and can hide a weak instability.", "At 600 K its phonons are strongly damped. Heat then also shifts their frequencies, which is left out, and can change the value by a third or more.", "A separate calculation of its harmonic spectrum, by frozen waves, found no imaginary mode at its own wavevectors."]}, "run_times": {"this_property": ["Drawing of randomly displaced supercells: 2 s on 4 vCPUs (Intel Xeon).", "r²SCAN+rVV10 single point, 62 runs: from 14 s (72 atoms, 4 k-points) to 2.0 min (120 atoms, 12 k-points) on 16 vCPUs (AMD EPYC), summing to 28 min.", "r²SCAN DFPT permittivity and Born charges with their ground state (24 atoms, 30 k-points, further k-points of its own for the field's response): 58 s on 16 vCPUs (AMD EPYC).", "phono3py and FourPhonon, phonon Boltzmann transport with three-phonon scattering and randomly sampled four-phonon processes, after a fit of force constants to given forces (24 atoms, 273 three-phonon q-points): 5.4 min on 16 vCPUs (AMD EPYC).", "Together these used 9.3 vCPU-hours."]}}